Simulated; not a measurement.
{"formula": "Tl3Au2Br7", "space_group": "I4/mmm", "property": "orbital make-up of the electronic states", "method": {"name": "r²SCAN+rVV10, with Löwdin's projections of the states", "program": "our DFT code", "known_error": "In our tests on 61 crystals, our DFT code and VASP agreed within 0.05 eV on a centre and 1 point on a share nine times in ten, but another choice of orbitals often changes a share by 10 to 60% of itself, and typically moves a centre by 0.1 eV, or by 0.3 for an early metal's d and 0.7 for a metal's p."}, "notes": ["Our DFT code projects the states on free atoms' orbitals, made orthogonal by Löwdin's method, and our own script averages over energy, so counts and shares are approximate.", "A shell's centre is the mean energy of the middle 80% of its filled states, over all its element's atoms, and its marks are the means around their 10% and 90% points. Its count includes its share of the bonds, so a formally empty shell has one too.", "Energies are from the Fermi level, and states are counted down to −12 eV, or −17 for Tl 6s, Tl 6p and Br 4p. A shell may have gaps between its marks, so its centre is a mean and needn't be a level. Weight in a distant band can pull a mark far out, and the centre too.", "Densities of states are of both spins, and are converged to about 5%, except beside narrow peaks and in dips. Those at the Fermi level are averaged over about 0.1 eV, so beside a steep edge they take in its tail.", "The rest of the states lies in shells that aren't named, such as most elements' outer s, or in no orbital, as between the atoms. Most metals' empty p shells aren't projected on, so their neighbours' counts and shares take in part of that weight.", "These states are calculated without spin–orbit coupling, which would split Au 5d, Br 4p and Tl 6p."], "caution": "The crystal's structure or ground state is in some doubt; see the notes after the results.", "structure": {"cell": {"a": 5.308, "c": 26.249}, "sites": [["Tl", "2a", 0, 0, 0], ["Tl", "4e", 0, 0, 0.1783], ["Au", "4e", 0, 0, 0.3998], ["Br", "2b", 0, 0, 0.5], ["Br", "4e", 0, 0, 0.299], ["Br", "8g", 0, 0.5, 0.0949]], "relaxed_in": "r²SCAN+rVV10", "starting_structure": "a calculated one from the Alexandria database"}, "values": {"filled_shells": {"Tl 6s": {"electrons_per_atom": 2.0, "centre_eV": -4.62, "lower_mark_eV": -5.8, "upper_mark_eV": -1.9}, "Tl 6p": {"electrons_per_atom": 0.7, "centre_eV": null, "lower_mark_eV": null, "upper_mark_eV": -1.9}, "Au 5d": {"electrons_per_atom": 9.5, "centre_eV": -4.0, "lower_mark_eV": -5.8, "upper_mark_eV": -1.7}, "Br 4p": {"electrons_per_atom": 5.3, "centre_eV": -2.87, "lower_mark_eV": -5.7, "upper_mark_eV": -1.5}}, "states_at_the_fermi_level_per_eV_per_atom": 0.12, "mean_states_per_eV_per_atom_in_ranges_from_the_fermi_level": {"−1.5 to 0 eV": 0.24, "−0.3 to 0 eV": 0.12, "0 to 0.3 eV": 0.13, "0 to 1.5 eV": 0.12}, "shares_at_the_fermi_level_percent": {"Br 4p": 59, "Au 5d": 34, "Tl 6p": 1, "Tl 6s": 1, "the rest": 5}, "states_at_the_fermi_level_per_eV_per_atom_of_its_element": {"Tl 6s": 0.004, "Tl 6p": 0.005, "Au 5d": 0.25, "Br 4p": 0.12}}, "ground_state": {"method": "r²SCAN+rVV10", "program": "our DFT code", "energy_above_hull_meV_per_atom": 44, "magnetic_order": "none"}, "notes_on_the_results": {"notes": ["Part of Tl 6p lies far down, among the s bands, which pull its lower mark down to −15.4 eV, and can pull its centre too, which comes out at −5.12 eV, so neither is given as a value.", "Within 1.5 eV of the Fermi level the density of states, per eV and atom and averaged over about 0.1 eV, is highest (0.88) at the lower end of that range. Within 1.5 eV of the Fermi level it is lowest (0.031) at the upper end of that range.", "The remaining notes are on the crystal's structure and ground state.", "In our runs, under 1% of the halogen-rich crystals that began from a measured structure were metals without moments. So the real crystal may distort, split its valences or take moments, and have a gap, though HSE06 seldom opened one in such a metal's own structure."]}, "run_times": {"this_property": ["Our DFT code, r²SCAN+rVV10 single point with density of states (12 atoms, 7×7×7 k-mesh, 13×13×13 k-mesh for the density of states): 40 s on 16 vCPUs (Intel Xeon)."]}}